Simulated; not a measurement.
{"series": "The resistance of grain boundaries in Au (fcc): symmetric tilt about [1-10]", "what_changes": "the tilt angle, which is 0° on (001). A member keeps its usual name, which may be another description of the same boundary.", "about": "These values are gathered from the members' own records, and the series may have further members that aren't given here. A pair of members is compared in the methods that have both. The methods disagree on it if two put it in opposite orders, each by more than any stated margin, and it's otherwise too close to tell if one is within that margin. Signs are counted likewise. A percentage is null where the mean size is within the margin. Agreement between methods doesn't show that they're right.", "quantities": [{"quantity": "the specific resistance at 300 K, in fΩ m²", "methods_and_checks": ["Landauer transmission from plane-wave DFT, in r²SCAN, PBEsol, LAK (the meta-GGA of Lebeda, Aschebrock and Kümmel) and PBEsol+SOC (with spin–orbit coupling), across one flat, ordered boundary that r²SCAN relaxed from potentials' proposals. The resistance leaves out the perfect crystals' ballistic one. This method missed its lab check. As a share of what measured polycrystals show for each boundary crossed, which is itself uncertain by up to twofold, the median resistance of clean coincidence boundaries was about 90% in Al, 20% in Cu and 20% in Ni. Against less certain measurements it was about 50% in Au and 80% in Mo. Aluminium's coherent twin resisted 9 times as much as in its one measurement, in each of two programs. Earlier studies by this method missed too, as real boundaries in bulk metals resisted more than the calculated ones."], "members": [{"member": "Σ83 (119)[1-10] symmetric tilt boundary, at 17.9°", "note": "Its disturbed atoms lie in separate layers, or spread over more than 9 Å, so it may include a fault beside the named boundary, and its values are those of the whole. Few or none of the search's random starts led straight to this form, so a lower one may well exist. The bicrystal in which it was searched was distorted even in its grains' middles, so thicker grains may have another form.", "r²SCAN": 0.144, "PBEsol": 0.152, "LAK": 0.135, "PBEsol+SOC": 0.168}, {"member": "Σ51 (117)[1-10] symmetric tilt boundary, at 22.8°", "r²SCAN": 0.161, "PBEsol": 0.167, "LAK": 0.154, "PBEsol+SOC": 0.187}, {"member": "Σ9 (114)[1-10] symmetric tilt boundary, at 38.9°", "note": "Few or none of the search's random starts led straight to this form, so a lower one may well exist. The bicrystal in which it was searched was distorted even in its grains' middles, so thicker grains may have another form.", "r²SCAN": 0.14, "PBEsol": 0.151, "LAK": 0.127, "PBEsol+SOC": 0.172}, {"member": "Σ11 (113)[1-10] symmetric tilt boundary, at 50.5°", "r²SCAN": 0.0673, "PBEsol": 0.0727, "LAK": 0.0627, "PBEsol+SOC": 0.0829}, {"member": "Σ33 (225)[1-10] symmetric tilt boundary, at 59.0°", "note": "Its disturbed atoms lie in separate layers, or spread over more than 9 Å, so it may include a fault beside the named boundary, and its values are those of the whole. A lower candidate was set aside, since its grains had distorted to their middles or its relaxation hadn't ended. The bicrystal in which it was searched was distorted even in its grains' middles, so thicker grains may have another form. An atom moved by 0.2 Å in the last relaxation, so this form differs from the bicrystal's.", "r²SCAN": 0.137, "PBEsol": 0.15, "LAK": 0.124, "PBEsol+SOC": 0.169}, {"member": "Σ67 (337)[1-10] symmetric tilt boundary, at 62.4°", "note": "Few or none of the search's random starts led straight to this form, so a lower one may well exist. A lower candidate was set aside, since its grains had distorted to their middles or its relaxation hadn't ended. The bicrystal in which it was searched was distorted even in its grains' middles, so thicker grains may have another form. An atom moved by 0.2 Å in the last relaxation, so this form differs from the bicrystal's.", "r²SCAN": 0.104, "PBEsol": 0.114, "LAK": 0.0958, "PBEsol+SOC": 0.129}, {"member": "Σ3 (112)[1-10] symmetric tilt boundary, at 70.5°", "r²SCAN": 0.195, "PBEsol": 0.205, "LAK": 0.186, "PBEsol+SOC": 0.226}, {"member": "Σ43 (335)[1-10] symmetric tilt boundary, at 80.6°", "note": "A lower candidate was set aside, since its grains had distorted to their middles or its relaxation hadn't ended.", "r²SCAN": 0.2, "PBEsol": 0.216, "LAK": 0.184, "PBEsol+SOC": 0.243}, {"member": "Σ17 (223)[1-10] symmetric tilt boundary, at 86.6°", "r²SCAN": 0.203, "PBEsol": 0.219, "LAK": 0.188, "PBEsol+SOC": 0.245}, {"member": "Σ99 (557)[1-10] symmetric tilt boundary, at 90.6°", "note": "Few or none of the search's random starts led straight to this form, so a lower one may well exist. A lower candidate was set aside, since its grains had distorted to their middles or its relaxation hadn't ended. The bicrystal in which it was searched was distorted even in its grains' middles, so thicker grains may have another form. An atom moved by 0.4 Å in the last relaxation, so this form differs from the bicrystal's.", "r²SCAN": 0.201, "PBEsol": 0.219, "LAK": 0.183, "PBEsol+SOC": 0.244}, {"member": "Σ17 (334)[1-10] symmetric tilt boundary, at 93.4°", "note": "Few or none of the search's random starts led straight to this form, so a lower one may well exist. A lower candidate was set aside, since its grains had distorted to their middles or its relaxation hadn't ended. The bicrystal in which it was searched was distorted even in its grains' middles, so thicker grains may have another form. An atom moved by 0.5 Å in the last relaxation, so this form differs from the bicrystal's.", "r²SCAN": 0.186, "PBEsol": 0.2, "LAK": 0.172, "PBEsol+SOC": 0.223}, {"member": "Σ3 (111)[1-10] symmetric tilt boundary, at 109.5°", "r²SCAN": 0.0324, "PBEsol": 0.0403, "LAK": 0.0278, "PBEsol+SOC": 0.0536}, {"member": "Σ11 (332)[1-10] symmetric tilt boundary, at 129.5°", "r²SCAN": 0.242, "PBEsol": 0.26, "LAK": 0.227, "PBEsol+SOC": 0.287}, {"member": "Σ59 (553)[1-10] symmetric tilt boundary, at 134.0°", "r²SCAN": 0.292, "PBEsol": 0.305, "LAK": 0.281, "PBEsol+SOC": 0.33}, {"member": "Σ9 (221)[1-10] symmetric tilt boundary, at 141.1°", "r²SCAN": 0.343, "PBEsol": 0.357, "LAK": 0.333, "PBEsol+SOC": 0.384}, {"member": "Σ19 (331)[1-10] symmetric tilt boundary, at 153.5°", "r²SCAN": 0.31, "PBEsol": 0.336, "LAK": 0.288, "PBEsol+SOC": 0.369}, {"member": "Σ33 (441)[1-10] symmetric tilt boundary, at 159.9°", "r²SCAN": 0.186, "PBEsol": 0.194, "LAK": 0.179, "PBEsol+SOC": 0.212}, {"member": "Σ51 (551)[1-10] symmetric tilt boundary, at 163.9°", "note": "Few or none of the search's random starts led straight to this form, so a lower one may well exist.", "r²SCAN": 0.153, "PBEsol": 0.16, "LAK": 0.147, "PBEsol+SOC": 0.174}, {"member": "Σ99 (771)[1-10] symmetric tilt boundary, at 168.5°", "note": "Few or none of the search's random starts led straight to this form, so a lower one may well exist. The bicrystal in which it was searched was distorted even in its grains' middles, so thicker grains may have another form.", "r²SCAN": 0.109, "PBEsol": 0.113, "LAK": 0.106, "PBEsol+SOC": 0.121}], "agreement": {"margin": 0.02, "all methods": {"on_each_member's_sign": {"agree": 19, "disagree": 0}, "on_each_pair's_order": {"agree": 141, "disagree": 0, "too_close_to_tell": 30}}, "PBEsol against r²SCAN": {"on_each_member's_sign": {"agree": 19, "disagree": 0}, "on_each_pair's_order": {"agree": 144, "disagree": 0, "too_close_to_tell": 27}, "mean_difference": 0.0119, "mean_absolute_difference_as_percent_of_the_mean_size": 6.6, "mean_absolute_difference_in_changes_between_members_as_percent_of_their_mean_size": 6.9}, "LAK against r²SCAN": {"on_each_member's_sign": {"agree": 19, "disagree": 0}, "on_each_pair's_order": {"agree": 144, "disagree": 0, "too_close_to_tell": 27}, "mean_difference": -0.0108, "mean_absolute_difference_as_percent_of_the_mean_size": 6.0, "mean_absolute_difference_in_changes_between_members_as_percent_of_their_mean_size": 6.5}, "PBEsol+SOC against r²SCAN": {"on_each_member's_sign": {"agree": 19, "disagree": 0}, "on_each_pair's_order": {"agree": 143, "disagree": 0, "too_close_to_tell": 28}, "mean_difference": 0.0323, "mean_absolute_difference_as_percent_of_the_mean_size": 18.0, "mean_absolute_difference_in_changes_between_members_as_percent_of_their_mean_size": 15.0}}}]}